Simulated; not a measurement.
{"material": "amorphous SiO₂/largely crystalline HfO₂ with an oxide layer of 50% Ge and 50% Ho", "family": "dipole layers between amorphous silica and largely crystalline hafnia", "design": {"dopant": "Ho", "codopant": "Ge", "share": 50}, "added_cations_1e14_per_cm2": {"Ge": 3.63, "Ho": 3.63}, "method": "Learned potentials made this structure. NEP89 quenched the two films, and PET-MAD relaxed them, and then, with every mass set to 25 u, melted the middle of the stack at 5000 K, held it at 3200 K for 4.5 ps, cooled it to 1400 K in 9 ps and then to 100 K, and relaxed it. r²SCAN in our DFT code at 500 eV (PAW, Γ point, dipole correction) then relaxed it for up to 12 steps, towards 0.12 eV/Å. Atoms tagged 0 stayed where the potentials put them, and those tagged 2 moved as one body. The undoped stacks' and crystalline oxides' values were calculated beforehand in our DFT code, with the same PAW files. A threshold shift is the vacuum step of a blank, which is the same stack with a layer of HfO₂, less this stack's. The learned potential is poor for open 4f shells, so it melted Y in place of Ho, and only the DFT relaxation tells the two apart. There Ho is trivalent, with its 4f electrons held in the core, so their levels are left out of the gap.", "check_against_measurements": "This method missed its check: for six elements, differences between mean shifts were 0.32 V off, where 0.25 was allowed and predicting no change gives 0.44. That supports a large change's direction, and not its size. The other quantities are unchecked. No measured shift was compared for Ge. No measured shift was compared for Ho.", "limits": "There is no silicon channel, gate metal or fixed charge, and the layer was put at the interface by hand. The potentials have no explicit long-range electrostatics. PET-MAD's energies favour large dipoles more than r²SCAN's do, so it probably exaggerates differences between layers. The slab's free faces can set its gap. The melt's height is fixed by an assumed volume for each oxide, which the added thickness mostly repeats.", "note": "This is one small glass. Its step scatters from glass to glass by 0.6 to 1.2 V, depending on the layer, so only the mean of many is a prediction. A state's shares are as our DFT code divides it among the atoms, and another division would give other shares.", "caution": "Some of these results are doubtful; see the notes after them.", "zero_of_the_shifts": "The blank only adds HfO₂ to HfO₂, which should shift nothing, yet its vacuum step lies 0.26 ± 0.05 V from that of the stack with no layer, for an unknown cause. So the zero of these shifts is unsure by about that much, and those from the blank were mostly more negative than the measured ones. This layer's mean shift is negative from the blank and positive from the stack with no layer, so the calculation doesn't show which way it moves a threshold.", "threshold_shift_of_all_cells_V": {"mean": -0.225, "standard_error": 0.069, "cells": 126, "mean_from_the_stack_with_no_layer": 0.033}, "r2SCAN": {"vacuum_step_hafnia_less_silica_eV": -1.435, "slab_gap_eV": 4.122, "highest_filled_state_shares": {"O": 0.96, "Si": 0.0, "Hf": 0.02, "Ge": 0.0, "Ho": 0.01}, "lowest_empty_state_shares": {"O": 0.53, "Si": 0.01, "Hf": 0.3, "Ge": 0.14, "Ho": 0.02}, "threshold_shift_V": 0.169, "largest_force_left_eV_per_angstrom": 0.089, "dopants": {"Ge": {"effective_coordination_number": 4.44, "oxygen_bond_angstrom": 1.796, "share_of_its_oxygens_on_Si": 0.27, "share_of_its_oxygens_on_Hf": 0.6}, "Ho": {"effective_coordination_number": 4.97, "oxygen_bond_angstrom": 2.249, "share_of_its_oxygens_on_Si": 0.26, "share_of_its_oxygens_on_Hf": 0.74}}, "Si_O_Si_bridges": 44, "oxygens_on_one_Si": 8, "O_O_bonds": 0}, "structure_from_the_learned_potentials": {"cell_angstrom": [10.5, 10.5, 29.0], "elements": "O O Si O O O O O O Si Si O Si Si Si O O O Si O O O Si O O O Si Si O O Si O O O Si O Si O O Si O O O O O Si O Si O Si Si O O Si Si Si O O O O O Si O O O O Si Si O O O O Hf O O Hf Hf O O Hf O O O Hf O O O O O O O O O Hf O O O Hf Hf O O Hf O Hf O O Hf O Hf O Hf O O O Hf O Hf Hf O O O O O Hf Hf O Hf Hf Hf Hf O O O O O O Hf O O O O Hf O O Ge O O Ge O Ge O O O Ho Ho O O O O O Ho Ge O Ho O O", "tags": "0111101110000010111110111110000101101110001000100110001101101110110101012112212111112221121122221122211112222121211112222211211211111122112222221111111111111111111111", "positions_angstrom": [[4.499, 5.243, 8.042], [2.13, 2.461, 9.438], [6.702, 5.33, 11.877], [8.166, 2.241, 14.212], [3.855, 8.292, 12.318], [5.368, 9.921, 7.872], [9.459, 4.513, 15.074], [9.02, 1.025, 11.992], [9.989, 7.148, 10.102], [0.792, 3.009, 8.692], [7.914, 2.068, 6.418], [8.447, 5.785, 8.551], [2.76, 0.124, 5.678], [0.438, 2.083, 5.908], [8.568, 6.49, 9.95], [2.792, 8.955, 5.264], [1.722, 7.642, 11.142], [7.577, 7.767, 9.906], [0.133, 7.897, 11.379], [8.165, 5.438, 11.126], [10.267, 9.442, 11.096], [0.823, 3.657, 5.523], [4.149, 9.417, 11.215], [5.906, 1.174, 9.854], [4.194, 0.365, 11.918], [9.808, 3.517, 12.709], [2.395, 2.17, 11.005], [3.788, 9.513, 8.065], [1.086, 4.467, 7.974], [6.609, 2.054, 5.413], [2.963, 7.455, 6.095], [5.038, 7.156, 9.739], [4.731, 3.863, 5.788], [6.732, 4.655, 13.295], [4.582, 5.596, 9.641], [4.02, 1.155, 5.259], [2.171, 6.103, 11.422], [10.181, 7.443, 12.872], [5.789, 9.275, 11.021], [8.201, 5.135, 7.094], [9.337, 1.757, 5.665], [6.716, 5.608, 6.525], [1.735, 3.277, 11.961], [8.079, 3.522, 7.122], [2.84, 0.066, 7.297], [6.01, 0.874, 8.287], [5.667, 4.856, 10.65], [5.057, 2.26, 5.945], [9.622, 5.495, 6.324], [0.294, 3.846, 11.482], [5.188, 1.503, 11.272], [3.342, 8.028, 7.572], [1.396, 0.926, 5.218], [5.08, 5.308, 6.513], [10.486, 0.247, 11.988], [9.599, 3.116, 14.267], [7.493, 1.018, 7.609], [1.37, 0.915, 11.415], [6.345, 6.971, 12.103], [1.676, 6.366, 6.112], [3.096, 5.473, 10.255], [7.718, 1.187, 12.97], [10.297, 3.271, 10.0], [4.261, 6.503, 5.714], [3.508, 9.558, 9.71], [0.699, 5.387, 11.394], [0.707, 5.04, 6.461], [6.194, 7.786, 10.672], [0.707, 1.94, 7.49], [3.989, 2.571, 11.112], [5.08, 1.998, 7.558], [6.436, 1.839, 12.236], [9.04, 4.792, 22.244], [5.244, 10.188, 19.805], [3.179, 9.72, 17.581], [3.789, 2.205, 23.349], [7.289, 2.206, 23.351], [2.208, 7.692, 19.703], [5.538, 6.154, 23.724], [3.776, 6.307, 19.636], [0.498, 7.933, 18.014], [9.131, 7.504, 19.763], [1.09, 9.656, 15.851], [7.256, 0.937, 16.016], [0.285, 8.928, 21.968], [9.041, 3.349, 23.773], [3.788, 8.927, 21.965], [2.009, 5.109, 20.104], [5.52, 2.308, 19.841], [3.793, 6.206, 21.765], [3.661, 9.11, 14.651], [9.077, 10.353, 16.055], [7.283, 8.926, 21.966], [9.033, 10.04, 22.251], [7.287, 6.207, 21.765], [9.034, 0.906, 23.723], [2.416, 4.161, 16.251], [0.34, 6.484, 19.572], [5.536, 10.044, 22.254], [7.293, 3.677, 21.957], [2.038, 3.347, 23.767], [0.21, 1.318, 19.665], [9.074, 4.973, 20.054], [9.104, 3.809, 18.159], [5.588, 1.809, 15.602], [0.289, 6.208, 21.764], [5.541, 4.794, 22.242], [5.537, 0.909, 23.73], [0.285, 7.451, 23.354], [0.131, 2.086, 14.982], [3.787, 7.452, 23.354], [3.58, 5.006, 18.209], [9.033, 8.595, 23.778], [6.951, 8.017, 18.62], [1.923, 3.78, 18.351], [2.17, 10.297, 20.069], [7.469, 6.264, 19.544], [0.287, 2.204, 23.348], [2.036, 6.152, 23.72], [3.791, 3.676, 21.955], [2.037, 0.905, 23.721], [0.285, 0.957, 21.764], [7.737, 5.31, 17.779], [7.179, 1.264, 19.726], [7.283, 7.451, 23.355], [0.43, 10.388, 18.33], [3.65, 5.867, 16.33], [2.036, 10.039, 22.249], [3.895, 2.695, 16.034], [5.456, 9.087, 17.988], [6.099, 9.482, 16.164], [8.968, 10.396, 20.121], [5.604, 5.552, 20.092], [2.002, 2.394, 19.945], [3.794, 0.957, 21.766], [2.037, 8.595, 23.776], [3.793, 1.317, 19.696], [0.285, 2.582, 18.028], [7.284, 0.957, 21.767], [0.289, 3.677, 21.953], [5.534, 8.598, 23.783], [2.041, 4.791, 22.242], [9.037, 6.154, 23.722], [5.539, 3.351, 23.768], [10.491, 0.33, 15.157], [0.305, 5.128, 18.061], [4.38, 7.334, 17.872], [3.32, 7.455, 13.876], [0.179, 10.274, 13.518], [2.787, 10.046, 15.788], [7.294, 10.422, 13.889], [8.014, 6.964, 15.097], [2.151, 6.892, 15.234], [7.139, 4.824, 15.454], [10.212, 6.659, 14.788], [2.825, 1.191, 15.304], [8.821, 2.397, 19.615], [5.011, 4.47, 15.915], [2.818, 6.009, 12.899], [7.172, 0.249, 18.008], [6.473, 8.298, 14.334], [1.734, 9.144, 18.665], [4.79, 6.842, 14.767], [9.009, 9.155, 18.268], [7.975, 2.732, 16.852], [3.47, 2.227, 17.892]]}, "structure_after_r2SCAN": {"cell_angstrom": [10.5, 10.5, 29.0], "elements": "O O Si O O O O O O Si Si O Si Si Si O O O Si O O O Si O O O Si Si O O Si O O O Si O Si O O Si O O O O O Si O Si O Si Si O O Si Si Si O O O O O Si O O O O Si Si O O O O Hf O O Hf Hf O O Hf O O O Hf O O O O O O O O O Hf O O O Hf Hf O O Hf O Hf O O Hf O Hf O Hf O O O Hf O Hf Hf O O O O O Hf Hf O Hf Hf Hf Hf O O O O O O Hf O O O O Hf O O Ge O O Ge O Ge O O O Ho Ho O O O O O Ho Ge O Ho O O", "tags": "0111101110000010111110111110000101101110001000100110001101101110110101012112212111112221121122221122211112222121211112222211211211111122112222221111111111111111111111", "positions_angstrom": [[4.499, 5.243, 8.042], [2.153, 2.529, 9.43], [6.818, 5.455, 11.747], [8.177, 2.377, 14.008], [4.123, 8.287, 12.109], [5.368, 9.921, 7.872], [9.333, 4.69, 15.099], [9.07, 1.242, 11.706], [10.187, 7.146, 10.043], [0.792, 3.009, 8.692], [7.914, 2.068, 6.418], [8.447, 5.785, 8.551], [2.76, 0.124, 5.678], [0.438, 2.083, 5.908], [8.73, 6.568, 9.877], [2.792, 8.955, 5.264], [1.786, 7.778, 11.276], [7.824, 7.91, 9.817], [0.171, 7.954, 11.376], [8.3, 5.537, 11.057], [10.204, 9.465, 11.034], [0.823, 3.657, 5.523], [4.343, 9.512, 11.111], [5.884, 1.269, 9.819], [4.391, 0.404, 11.912], [9.779, 3.832, 12.682], [2.366, 2.19, 10.992], [3.788, 9.513, 8.065], [1.086, 4.467, 7.974], [6.609, 2.054, 5.413], [2.963, 7.455, 6.095], [5.294, 7.229, 9.523], [4.731, 3.863, 5.788], [6.799, 4.787, 13.159], [4.698, 5.713, 9.579], [4.02, 1.155, 5.259], [2.293, 6.225, 11.411], [10.179, 7.473, 12.84], [5.96, 9.394, 10.799], [8.201, 5.135, 7.094], [9.337, 1.757, 5.665], [6.716, 5.608, 6.525], [1.638, 3.188, 12.022], [8.079, 3.522, 7.122], [2.84, 0.066, 7.297], [6.01, 0.874, 8.287], [5.763, 4.94, 10.57], [5.057, 2.26, 5.945], [9.622, 5.495, 6.324], [0.317, 3.942, 11.46], [5.212, 1.644, 11.234], [3.342, 8.028, 7.572], [1.396, 0.926, 5.218], [5.08, 5.308, 6.513], [10.465, 0.337, 11.813], [9.526, 3.348, 14.199], [7.493, 1.018, 7.609], [1.427, 0.852, 11.272], [6.502, 7.103, 11.93], [1.676, 6.366, 6.112], [3.228, 5.705, 10.214], [7.78, 1.391, 12.7], [10.311, 3.321, 10.0], [4.261, 6.503, 5.714], [3.543, 9.613, 9.696], [0.891, 5.418, 11.32], [0.707, 5.04, 6.461], [6.391, 7.907, 10.488], [0.707, 1.94, 7.49], [3.939, 2.623, 11.161], [5.08, 1.998, 7.558], [6.501, 2.138, 12.058], [8.88, 5.223, 21.8], [5.088, 10.572, 19.416], [3.091, 10.064, 17.181], [3.628, 2.637, 22.905], [7.128, 2.638, 22.907], [2.041, 8.072, 19.218], [5.378, 6.586, 23.28], [3.616, 6.673, 19.22], [0.274, 8.303, 17.575], [8.972, 7.891, 19.382], [1.024, 9.893, 15.603], [7.085, 1.215, 15.654], [0.124, 9.36, 21.524], [8.881, 3.781, 23.329], [3.628, 9.359, 21.521], [1.821, 5.51, 19.66], [5.349, 2.703, 19.368], [3.632, 6.638, 21.322], [3.547, 9.4, 14.224], [8.922, 10.598, 15.813], [7.123, 9.358, 21.522], [8.873, 10.472, 21.807], [7.126, 6.639, 21.322], [8.874, 1.338, 23.28], [2.283, 4.501, 15.866], [0.169, 6.859, 19.123], [5.376, 10.476, 21.81], [7.133, 4.109, 21.514], [1.877, 3.779, 23.323], [0.062, 1.705, 19.236], [8.961, 5.376, 19.607], [8.965, 4.183, 17.709], [5.378, 1.991, 15.251], [0.129, 6.64, 21.32], [5.381, 5.226, 21.798], [5.377, 1.341, 23.286], [0.125, 7.882, 22.91], [0.071, 2.314, 14.877], [3.627, 7.884, 22.91], [3.496, 5.282, 17.87], [8.872, 9.027, 23.334], [6.801, 8.377, 18.239], [1.775, 4.144, 17.907], [1.993, 10.68, 19.625], [7.313, 6.648, 19.146], [0.127, 2.636, 22.904], [1.876, 6.584, 23.276], [3.631, 4.108, 21.512], [1.877, 1.337, 23.277], [0.124, 1.389, 21.32], [7.559, 5.669, 17.411], [7.032, 1.706, 19.277], [7.123, 7.883, 22.911], [0.26, 10.769, 17.902], [3.624, 6.139, 16.027], [1.876, 10.471, 21.805], [3.702, 2.975, 15.56], [5.325, 9.455, 17.596], [6.016, 9.751, 15.773], [8.816, 10.817, 19.69], [5.448, 5.933, 19.688], [1.869, 2.779, 19.508], [3.634, 1.389, 21.323], [1.876, 9.026, 23.333], [3.64, 1.684, 19.241], [0.132, 2.966, 17.619], [7.124, 1.389, 21.323], [0.129, 4.109, 21.51], [5.374, 9.03, 23.339], [1.88, 5.223, 21.798], [8.877, 6.586, 23.278], [5.379, 3.783, 23.325], [10.379, 0.562, 14.994], [0.163, 5.542, 17.559], [4.273, 7.659, 17.514], [3.394, 7.676, 13.668], [0.025, 10.479, 13.369], [2.698, 10.324, 15.375], [7.296, 10.609, 13.546], [8.027, 7.241, 14.923], [2.165, 7.218, 15.008], [6.996, 5.173, 15.251], [10.198, 6.848, 14.828], [2.661, 1.444, 14.817], [8.687, 2.814, 19.209], [4.898, 4.683, 15.563], [3.004, 6.094, 12.853], [6.97, 0.562, 17.638], [6.565, 8.524, 14.033], [1.558, 9.521, 18.198], [4.875, 7.163, 14.614], [8.813, 9.524, 17.919], [7.71, 3.035, 16.565], [3.28, 2.533, 17.419]]}, "notes_on_the_results": {"known_limit": "Where our DFT code holds a lanthanide's 4f shell in the core, it uses pslibrary's PAW files with an added f projector. That projector was set by agreement with VASP, so a repeat in VASP isn't wholly independent. "}, "run_times": ["melt and quench of 2 cells with the learned potential PET-MAD, 64 runs (166 atoms): 2,345 to 5,804 s each on 4 vCPUs (AMD EPYC, Intel Xeon).", "r²SCAN relaxation in our DFT code, 127 runs (166 atoms): 104 to 1,293 s each on 16 vCPUs (AMD EPYC, Intel Xeon).", "HSE06 single point in our DFT code, 4 runs (166 atoms): 643 to 992 s each on 16 vCPUs (AMD EPYC)."]}